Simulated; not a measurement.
{"formula": "Ba3CaRu2O9", "space_group": "P-3m1", "property": "surface energy and band edges", "of": {"face": "(0 1 -1 2)", "termination": "half a plane of O, with BaRu at 0.49 Å beneath it as cut"}, "method": {"name": "r²SCAN on a slab, with HSE06 for the band edges that are marked so", "program": "dft", "known_error": "Magnets with a gap are untested, and on ten faces of other crystals ionisation energies were on average 0.8 eV too low in r²SCAN and 0.4 eV off in HSE06, and up to 1.7 and 1.1 too low."}, "notes": ["The slab was started in the crystal's magnetic order, and no other was tried at the face.", "The band edges are the crystal's own, and leave out the face's states in the gap.", "The moments are sizes, for each element's outermost atoms, however deep those lie. Each is within a sphere whose radius is about 0.4 of its atom's shortest bond, so a change in that bond at the face changes the value by that alone.", "The cut leaves half of one plane on each side, and a face that ends in a whole plane can have very different values.", "The cut breaks 25.1 Ba–O (2.88 to 3.00 Å), 5.6 Ru–O (2.04 Å) and 2.8 Ca–O (2.25 Å) bonds per nm², for the two new faces together.", "The slab's atoms weren't shaken in DFT, so any distortion that orders the orbitals at the face may have been missed. In our tests with a U on six faces whose ions have a choice of orbitals, shaking lowered two surface energies, by 12 and 23%.", "The slab is bare and stoichiometric. A learned potential (PET-OMat) chose its cut and starting positions, from which r²SCAN relaxed it, with its middle held. A reconstruction may have been missed.", "The remaining notes are on the crystal's structure and ground state.", "r²SCAN can choose the wrong magnetic order, or give one to a crystal that really has none."], "caution": "Some of these results are doubtful; see the notes after them.", "structure": {"cell": {"a": 5.814, "c": 7.162}, "sites": [["Ba", "1a", 0, 0, 0], ["Ba", "2d", "1/3", "2/3", 0.3287], ["Ca", "1b", 0, 0, 0.5], ["Ru", "2d", "1/3", "2/3", 0.838], ["O", "3e", 0.5, 0, 0], ["O", "6i", 0.1794, 0.8206, 0.687]], "relaxed_in": "r²SCAN", "starting_structure": "a calculated one from the Materials Project", "slab": {"atoms": 90, "thickness_A": 17.5, "surface_cell": {"a": 5.81, "b": 12.36, "gamma": 90.0}}}, "values": {"surface_energy_J_per_m2": 0.94, "ionisation_energy_eV": 4.51, "electron_affinity_eV": 3.25, "ionisation_energy_hse06_eV": 5.52, "electron_affinity_hse06_eV": 2.95, "gap_at_face_eV": 0.4, "filled_surface_states_above_valence_top_eV": 0.85, "tensile_surface_stress_averaged_over_directions_N_per_m": 0.3, "outer_atoms_move_out_from_slab_middle_A": {"O": 0.45}, "moment_within_spheres_of_topmost_atoms_μB": {"Ru": 0.41}, "their_moment_within_spheres_in_the_crystal_μB": {"Ru": 1.41}}, "ground_state": {"method": "r²SCAN", "program": "dft", "energy_above_hull_meV_per_atom": 0, "magnetic_order": "antiferromagnetic"}, "notes_on_the_results": {"notes": ["Relaxing moves O atoms by up to 1.5 Å, so the values are of a face that has rearranged, and may no longer end as it was cut.", "The remaining notes are on the crystal's structure and ground state.", "Without a U, the gap in r²SCAN of a compound with moments on an open d shell can be several times too narrow.", "The ground state leaves out spin–orbit coupling, which is strong on Ru, and can change or remove the moments, and with them the order and any gap."]}, "run_times": {"this_property": ["The learned potential PET-OMat, first guess at the structure, which DFT may not use (15 atoms): 11 s on 4 vCPUs (AMD EPYC).", "The learned potential PET-OMat, screening and relaxations of candidate slabs, 3 runs (at most 96 atoms): from 68 s (1 face) to 5.4 min (12 faces) on 16 vCPUs (AMD EPYC), summing to 8.7 min.", "r²SCAN relaxation in a fixed cell, 8 runs (spin-polarised, cell with vacuum): from 41 s (45 atoms, 9 k-points, 6 steps) to 17 min (90 atoms, 21 k-points, 7 steps) on 16 vCPUs, summing to 33 min.", "r²SCAN relaxation in a fixed cell (150 atoms, 21 k-points, spin-polarised, cell with vacuum, 7 steps): 25 min on 32 vCPUs (Intel Xeon).", "r²SCAN single point, 15 runs (spin-polarised): from 22 s (15 atoms, 225 k-points) to 18 min (90 atoms, 40 k-points, cell with vacuum) on 16 vCPUs, summing to 54 min.", "r²SCAN single point, 2 runs (15 atoms, spin-polarised): 68 s (96 k-points) and 2.5 min (180 k-points) on 4 vCPUs (Intel Xeon).", "r²SCAN single point (150 atoms, 40 k-points, spin-polarised, cell with vacuum): 35 min on 32 vCPUs (Intel Xeon).", "r²SCAN single point with band energies, 3 runs (spin-polarised, cell with vacuum): from 5.5 min (75 atoms, 25 k-points, bands at 18 k-points) to 13 min (90 atoms, 15 k-points, bands at 22 k-points) on 16 vCPUs (Intel Xeon), summing to 24 min.", "r²SCAN single point with band energies (15 atoms, 36 k-points, bands at 1 k-point, spin-polarised): 18 s on 4 vCPUs (Intel Xeon).", "r²SCAN single point with band energies (150 atoms, 40 k-points, bands at 22 k-points, spin-polarised, cell with vacuum): 29 min on 32 vCPUs (Intel Xeon).", "HSE06 single point with band energies (15 atoms, 36 k-points, bands at 1 k-point, spin-polarised): 65 s on 16 vCPUs (Intel Xeon).", "HSE06 single point, 3 runs (spin-polarised, cell with vacuum): from 2.1 min to 4.8 min (both of those: 45 atoms, 9 k-points) on 16 vCPUs, summing to 10 min.", "HSE06 single point (90 atoms, 8 k-points, spin-polarised, cell with vacuum): 27 min on 32 vCPUs (Intel Xeon).", "Together these used 97 vCPU-hours.", "These runs were for 4 cuts of its faces together."]}}